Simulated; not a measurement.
{"material": "amorphous Si₀.₉B₀.₁O₁.₉₅ on SiGe", "family": "amorphous insulators on silicon, germanium and other cubic channels", "design": {"channel": "SiGe", "host": "Si", "guest": "B", "share": 0.1, "nitrogen": 0}, "what": "band alignment of amorphous Si₀.₉B₀.₁O₁.₉₅ and SiGe(001), as the mean of 10 stacks", "method": "A stack is periodic, with two abrupt interfaces on SiGe(001), and has no native oxide, interlayer, hydrogen or fixed charge. The insulator has just enough extra anions to take the electrons of the faces' cut bonds. The channel is an unstrained, ordered cell of eight atoms, and not a random alloy. The insulator was melted and quenched between the faces by the learned potential PET-MAD, with every mass set to 25 u, under restraints that keep the channel whole, its back bonds free of anions, the anions apart and the film unpolarised. Then r²SCAN relaxed it for up to about eight steps at one k-point, with the channel's inner planes held, and lined up the two sides by the potentials at their atoms. The insulator's edges are medians over 6 cells of the glass alone, which PET-MAD quenched and r²SCAN relaxed. They are from PBE0 with 1/ε∞ of exact exchange, in one snapshot of PET-MAD's zero-point and 300 K vibrations. The channel's edges are HSE06's at r²SCAN's lattice, with the valence edge raised as spin–orbit coupling raises r²SCAN's. The code is our DFT code, but for the channel's lattice and spin–orbit shift and the glass's ε∞, which are VASP's. The optical permittivity is from r²SCAN in VASP.", "check_against_measurements": {"summary": "This method failed its check, against internal photoemission from one group on 12 channels and photoemission from seven groups on silicon. Between channels, a change in the insulator's conduction edge over the channel's valence edge was 0.68 eV off (root mean square), where 0.5 was allowed and predicting no change gives 0.70. A change of insulator was 0.69 eV off for electrons, against 0.64, and 0.87 for holes, against 0.92. Without silica, both were about twice as far off as predicting no change. Against internal photoemission, the conduction edges of insulators other than silica lay 0.5 eV too low on silicon, on average, and 0.5 eV too high on germanium. Barriers for holes were 0.7 eV too high on average, and Al₂O₃'s and HfO₂'s on silicon 0.9 to 2.3 eV too high. Nine of the alloy channels weren't compared, SiGe among them. The channel's gap, which the barrier for electrons subtracts, is unchecked, as are the density, the permittivity and the bonds.", "properties": {}}, "caveats": ["The potential feels no long-range field, and it sets where the ions near the interface end up, and so the interface's dipole. Melting eight pairs again in r²SCAN moved their mean barriers by up to 0.7 eV, and the standard errors leave that out.", "A stack has a gap if r²SCAN gives it over 0.3 eV at its one k-point. The others are averaged in, and the mean is unsound if they are the majority.", "By our own rule, a cell is partly crystallised if its cations' strongest Bragg peak is over half a perfect crystal's. Glassy ones have 0.15 to 0.4 of it, and some lie between.", "The hybrid's gaps of these glasses can miss those of real films by about 2 eV either way. Silica's is 9.9 eV against a measured 8.9 (Afanas'ev and Stesmans, 2000)."], "percent_of_stacks_with_a_gap": 70.0, "channel_gap_ev": 0.881, "values": {"electron_barrier_ev": 3.906, "hole_barrier_ev": 5.233, "insulator_gap_ev": 10.02, "density_g_cm3": 2.232, "optical_permittivity": 2.149}, "standard_errors_of_sampling": {"electron_barrier_ev": 0.252, "hole_barrier_ev": 0.239, "insulator_gap_ev": 0.182, "density_g_cm3": 0.019, "optical_permittivity": 0.013}, "standard_deviation_between_stacks_ev": 0.709, "with_the_glass_edges_from": {"r2scan": {"electron_barrier_ev": 2.823, "hole_barrier_ev": 2.562}, "hse06": {"electron_barrier_ev": 3.043, "hole_barrier_ev": 3.451}, "dielectric_dependent_pbe0_at_rest": {"electron_barrier_ev": 4.132, "hole_barrier_ev": 5.379}}, "partly_crystallised_but_counted_with_the_rest": {"stacks": "0 of 10", "cells_of_the_glass": "0 of 6"}, "definitions": "The barrier for holes is the channel's valence edge less the insulator's, and that for electrons is the insulator's conduction edge less the channel's. By our own rule, the glass's valence edge passes over one filled level for every 20 anions, which in oxides usually puts it 0.2 to 0.7 eV under the highest, and with nitrogen can put it further. Its conduction edge passes over up to as many empty levels that are spread over fewer than ten atoms.", "run_times": ["r²SCAN and HSE06 on the channel's crystal in our DFT code (8 atoms): 40 s on 16 vCPUs (AMD EPYC).", "melt, quench and vibrations of the glass with PET-MAD, 6 runs (118 atoms): 2,269 to 2,342 s each on 4 vCPUs (AMD EPYC).", "r²SCAN relaxation of the glass in our DFT code, 6 runs (118 atoms): 123 to 298 s each on 16 vCPUs (AMD EPYC).", "levels of the glass in our DFT code, once with HSE06 and twice with dielectric-dependent PBE0, 6 runs (118 atoms): 240 to 403 s each on 16 vCPUs (AMD EPYC, Intel Xeon).", "melt and quench of the insulator on the channel with PET-MAD, 10 runs (234 atoms): 546 to 1,451 s each on 16 vCPUs (AMD EPYC, Intel Xeon).", "r²SCAN relaxation of the stack in our DFT code, 10 runs (234 atoms): 187 to 462 s each on 16 vCPUs (AMD EPYC, Intel Xeon)."]}